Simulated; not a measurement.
{"material": "amorphous SiO₂/largely crystalline HfO₂ with an oxide layer of 75% Tl and 25% Lu", "family": "dipole layers between amorphous silica and largely crystalline hafnia", "design": {"dopant": "Tl", "codopant": "Lu", "share": 25}, "added_cations_1e14_per_cm2": {"Lu": 1.81, "Tl": 5.44}, "method": "Learned potentials made this structure. NEP89 quenched the two films, and PET-MAD relaxed them, and then, with every mass set to 25 u, melted the middle of the stack at 5000 K, held it at 3200 K for 4.5 ps, cooled it to 1400 K in 9 ps and then to 100 K, and relaxed it. r²SCAN at 500 eV (PAW, Γ point, dipole correction) then relaxed it for up to 12 steps, towards 0.12 eV/Å. Atoms tagged 0 stayed where the potentials put them, and those tagged 2 moved as one body. The undoped stacks' and crystalline oxides' values were calculated beforehand in the DFT code, with the same PAW files. A threshold shift is the vacuum step of a blank, which is the same stack with a layer of HfO₂, less this stack's.", "check_against_measurements": "This method missed its check: for six elements, differences between mean shifts were 0.32 V off, where 0.25 was allowed and predicting no change gives 0.44. That supports a large change's direction, and not its size. The other quantities are unchecked. No measured shift was compared for Lu. No measured shift was compared for Tl.", "limits": "There is no silicon channel, gate metal or fixed charge, and the layer was put at the interface by hand. The potentials have no explicit long-range electrostatics. PET-MAD's energies favour large dipoles more than r²SCAN's do, so it probably exaggerates differences between layers. The slab's free faces can set its gap. The melt's height is fixed by an assumed volume for each oxide, which the added thickness mostly repeats.", "note": "This is one small glass. Its step scatters from glass to glass by 0.6 to 1.2 V, depending on the layer, so only the mean of many is a prediction. A state's shares are as the DFT code divides it among the atoms, and another division would give other shares.", "zero_of_the_shifts": "The blank only adds HfO₂ to HfO₂, which should shift nothing, yet its vacuum step lies 0.26 ± 0.05 V from that of the stack with no layer, for an unknown cause. So the zero of these shifts is unsure by about that much, and those from the blank were mostly more negative than the measured ones.", "threshold_shift_of_all_cells_V": {"mean": -0.872, "standard_error": 0.071, "cells": 125, "mean_from_the_stack_with_no_layer": -0.607}, "r2SCAN": {"vacuum_step_hafnia_less_silica_eV": 0.052, "slab_gap_eV": 2.824, "highest_filled_state_shares": {"O": 0.67, "Si": 0.0, "Hf": 0.04, "Tl": 0.27, "Lu": 0.02}, "lowest_empty_state_shares": {"O": 0.31, "Si": 0.01, "Hf": 0.04, "Tl": 0.63, "Lu": 0.02}, "threshold_shift_V": -1.02, "largest_force_left_eV_per_angstrom": 0.072, "dopants": {"Lu": {"effective_coordination_number": 5.19, "oxygen_bond_angstrom": 2.187, "share_of_its_oxygens_on_Si": 0.27, "share_of_its_oxygens_on_Hf": 0.82}, "Tl": {"effective_coordination_number": 3.32, "oxygen_bond_angstrom": 2.642, "share_of_its_oxygens_on_Si": 0.26, "share_of_its_oxygens_on_Hf": 0.84}}, "Si_O_Si_bridges": 45, "oxygens_on_one_Si": 6, "O_O_bonds": 0}, "structure_from_the_learned_potentials": {"cell_angstrom": [10.5, 10.5, 29.0], "elements": "O O O Si O O Si O O Si Si Si O O Si Si O Si O Si O Si Si Si O O Si O Si O O O Si Si O O Si O O Si O O Si O O O O O O O O O O Si O Si Si O O Si O O O O O O O O Si O O O O Hf Hf O O O O O O O O Hf Hf O O Hf O O O Hf O O O O Hf Hf O O O O Hf O Hf O O O Hf O Hf Hf O O O O O Hf Hf Hf O O O Hf Hf O O Hf O Hf O O O Hf O Hf O O O O Hf O Hf O O Tl O Lu O O O O Tl Tl Tl Lu Tl Tl", "tags": "01101111001111000100001000001101110101111011110100001100111001111000101021211221222121121211111111222211122221221211122112212211122222112112221111111111111111", "positions_angstrom": [[9.99, 1.163, 5.39], [6.124, 1.271, 10.811], [5.672, 0.869, 13.491], [6.334, 0.602, 7.18], [10.38, 8.473, 9.369], [8.112, 7.637, 12.222], [7.892, 6.137, 11.687], [1.805, 9.912, 10.889], [8.33, 4.993, 7.882], [7.31, 4.896, 9.147], [0.479, 1.856, 9.281], [4.565, 8.757, 9.88], [8.125, 10.103, 10.988], [0.059, 2.988, 10.425], [10.016, 8.405, 7.771], [2.273, 7.023, 7.0], [2.165, 5.665, 6.102], [8.617, 9.2, 12.238], [5.89, 4.426, 8.466], [10.462, 2.546, 6.179], [2.137, 4.033, 8.171], [7.879, 7.685, 5.957], [2.136, 5.302, 12.237], [8.198, 4.75, 6.266], [9.816, 9.944, 7.27], [5.176, 10.099, 6.628], [4.969, 8.501, 6.85], [7.59, 0.715, 6.161], [6.37, 3.939, 13.365], [7.277, 6.162, 10.163], [8.616, 7.689, 7.394], [5.263, 3.215, 12.381], [9.736, 4.369, 10.263], [0.267, 9.622, 10.464], [2.608, 6.528, 8.525], [8.221, 3.803, 9.95], [9.007, 10.452, 5.945], [1.234, 4.278, 13.052], [2.402, 4.828, 10.681], [6.782, 10.433, 10.176], [3.651, 1.208, 11.683], [3.49, 7.952, 6.405], [3.181, 7.435, 12.34], [10.204, 9.194, 11.926], [10.255, 0.518, 9.802], [5.745, 4.396, 14.761], [8.546, 9.016, 5.193], [9.323, 5.2, 11.68], [6.987, 0.029, 8.545], [0.841, 7.789, 7.049], [8.214, 6.169, 5.423], [1.482, 3.083, 5.818], [3.752, 7.772, 10.837], [5.189, 1.619, 12.106], [6.249, 7.796, 6.112], [5.566, 3.624, 7.067], [1.858, 5.236, 9.231], [3.63, 5.842, 12.778], [2.08, 1.62, 9.487], [2.477, 4.132, 6.586], [10.492, 2.224, 7.762], [6.906, 5.357, 12.676], [5.928, 9.138, 10.642], [3.889, 10.199, 9.514], [1.615, 6.892, 12.148], [5.664, 2.043, 7.38], [4.088, 3.887, 6.439], [4.992, 8.235, 8.439], [2.865, 0.547, 10.418], [6.736, 4.058, 6.019], [0.195, 5.355, 9.388], [9.41, 3.754, 5.836], [3.621, 0.429, 21.793], [9.182, 0.421, 19.707], [2.208, 5.686, 22.278], [4.95, 2.197, 19.882], [2.52, 9.218, 20.178], [8.829, 2.187, 23.758], [8.831, 9.183, 23.759], [2.552, 7.612, 17.992], [1.093, 0.436, 21.993], [6.344, 3.938, 21.993], [0.771, 9.187, 23.805], [6.519, 5.574, 18.512], [10.125, 0.436, 23.385], [7.856, 4.005, 18.091], [7.066, 7.355, 17.802], [2.209, 9.186, 22.278], [5.294, 3.93, 18.038], [8.83, 5.688, 23.76], [9.256, 4.595, 15.182], [9.241, 3.948, 19.7], [7.714, 2.276, 20.113], [7.699, 9.134, 19.931], [7.664, 5.68, 20.117], [7.815, 0.56, 18.244], [3.544, 7.415, 19.668], [6.43, 2.195, 18.472], [8.872, 7.43, 21.801], [3.579, 9.184, 23.751], [8.873, 0.431, 21.802], [0.771, 2.187, 23.806], [8.854, 3.16, 16.411], [5.281, 0.566, 18.02], [9.137, 7.513, 19.597], [6.345, 0.438, 21.993], [3.62, 3.933, 21.795], [1.092, 3.936, 21.99], [4.872, 7.436, 23.38], [7.632, 2.9, 13.445], [7.461, 9.187, 22.286], [2.207, 2.187, 22.278], [10.259, 9.159, 20.061], [6.019, 2.186, 23.806], [2.518, 5.634, 20.177], [4.916, 5.882, 19.565], [10.133, 5.706, 19.527], [4.872, 0.435, 23.378], [10.125, 3.935, 23.384], [1.257, 2.078, 18.591], [2.487, 2.165, 20.196], [1.094, 7.435, 21.992], [6.346, 7.438, 21.995], [3.747, 3.966, 19.613], [4.872, 3.936, 23.379], [6.019, 5.686, 23.807], [4.944, 8.96, 19.272], [7.288, 0.839, 14.743], [9.915, 7.948, 17.8], [7.459, 2.187, 22.285], [3.578, 2.184, 23.748], [3.58, 5.687, 23.75], [0.772, 5.685, 23.805], [10.125, 7.435, 23.384], [9.437, 1.804, 14.966], [6.58, 9.446, 18.086], [3.622, 7.432, 21.793], [2.538, 0.495, 18.154], [10.307, 2.203, 20.063], [8.87, 3.934, 21.802], [7.46, 5.687, 22.287], [6.019, 9.188, 23.806], [3.904, 0.371, 19.605], [7.045, 2.179, 16.287], [10.276, 3.324, 17.79], [3.923, 10.074, 15.188], [2.523, 3.623, 18.078], [1.154, 9.202, 18.431], [8.374, 9.925, 13.65], [3.612, 8.451, 13.455], [10.483, 0.504, 18.094], [6.759, 9.868, 15.99], [0.195, 10.231, 15.02], [1.159, 5.717, 17.219], [8.751, 7.38, 15.741], [9.744, 3.595, 13.48], [5.308, 6.796, 14.803], [3.948, 3.143, 15.793]]}, "structure_after_r2SCAN": {"cell_angstrom": [10.5, 10.5, 29.0], "elements": "O O O Si O O Si O O Si Si Si O O Si Si O Si O Si O Si Si Si O O Si O Si O O O Si Si O O Si O O Si O O Si O O O O O O O O O O Si O Si Si O O Si O O O O O O O O Si O O O O Hf Hf O O O O O O O O Hf Hf O O Hf O O O Hf O O O O Hf Hf O O O O Hf O Hf O O O Hf O Hf Hf O O O O O Hf Hf Hf O O O Hf Hf O O Hf O Hf O O O Hf O Hf O O O O Hf O Hf O O Tl O Lu O O O O Tl Tl Tl Lu Tl Tl", "tags": "01101111001111000100001000001101110101111011110100001100111001111000101021211221222121121211111111222211122221221211122112212211122222112112221111111111111111", "positions_angstrom": [[9.99, 1.163, 5.39], [6.139, 1.344, 10.73], [5.706, 0.959, 13.382], [6.334, 0.602, 7.18], [10.386, 8.482, 9.358], [8.152, 7.699, 12.137], [7.903, 6.206, 11.623], [1.843, 9.933, 10.819], [8.33, 4.993, 7.882], [7.31, 4.896, 9.147], [0.486, 1.879, 9.278], [4.563, 8.802, 9.866], [8.143, 10.148, 10.947], [0.054, 3.016, 10.414], [10.016, 8.405, 7.771], [2.273, 7.023, 7.0], [2.165, 5.665, 6.102], [8.662, 9.251, 12.188], [5.89, 4.426, 8.466], [10.462, 2.546, 6.179], [2.137, 4.033, 8.171], [7.879, 7.685, 5.957], [2.142, 5.336, 12.177], [8.198, 4.75, 6.266], [9.816, 9.944, 7.27], [5.176, 10.099, 6.628], [4.969, 8.501, 6.85], [7.59, 0.715, 6.161], [6.35, 4.036, 13.235], [7.311, 6.208, 10.09], [8.616, 7.689, 7.394], [5.234, 3.309, 12.256], [9.737, 4.401, 10.224], [0.3, 9.64, 10.432], [2.608, 6.528, 8.525], [8.224, 3.809, 9.939], [9.007, 10.452, 5.945], [1.262, 4.286, 12.97], [2.46, 4.82, 10.646], [6.784, 10.476, 10.17], [3.669, 1.26, 11.608], [3.49, 7.952, 6.405], [3.075, 7.522, 12.28], [10.249, 9.236, 11.892], [10.273, 0.537, 9.791], [5.71, 4.469, 14.633], [8.546, 9.016, 5.193], [9.324, 5.262, 11.609], [6.987, 0.029, 8.545], [0.841, 7.789, 7.049], [8.214, 6.169, 5.423], [1.482, 3.083, 5.818], [3.734, 7.822, 10.805], [5.198, 1.705, 12.021], [6.249, 7.796, 6.112], [5.566, 3.624, 7.067], [1.873, 5.238, 9.225], [3.576, 5.953, 12.77], [2.085, 1.655, 9.447], [2.477, 4.132, 6.586], [10.492, 2.224, 7.762], [6.866, 5.456, 12.565], [5.907, 9.201, 10.65], [3.905, 10.24, 9.44], [1.557, 6.891, 11.993], [5.664, 2.043, 7.38], [4.088, 3.887, 6.439], [4.992, 8.235, 8.439], [2.89, 0.584, 10.36], [6.736, 4.058, 6.019], [0.214, 5.366, 9.353], [9.41, 3.754, 5.836], [3.81, 0.638, 21.498], [9.372, 0.624, 19.423], [2.398, 5.895, 21.983], [5.114, 2.405, 19.641], [2.677, 9.421, 19.873], [9.019, 2.396, 23.463], [9.02, 9.392, 23.464], [2.764, 7.837, 17.656], [1.283, 0.645, 21.698], [6.534, 4.146, 21.698], [0.961, 9.396, 23.51], [6.688, 5.769, 18.25], [10.314, 0.644, 23.09], [8.015, 4.193, 17.83], [7.221, 7.546, 17.547], [2.399, 9.395, 21.984], [5.455, 4.118, 17.791], [9.02, 5.896, 23.465], [9.327, 4.675, 14.951], [9.428, 4.155, 19.426], [7.91, 2.489, 19.838], [7.889, 9.328, 19.668], [7.853, 5.887, 19.829], [7.984, 0.755, 17.988], [3.707, 7.62, 19.376], [6.587, 2.389, 18.252], [9.062, 7.639, 21.506], [3.769, 9.393, 23.456], [9.062, 0.64, 21.507], [0.96, 2.396, 23.511], [8.976, 3.276, 16.213], [5.446, 0.762, 17.8], [9.327, 7.71, 19.311], [6.535, 0.647, 21.698], [3.809, 4.142, 21.5], [1.281, 4.145, 21.695], [5.062, 7.645, 23.085], [7.616, 3.006, 13.27], [7.65, 9.396, 21.991], [2.397, 2.396, 21.983], [10.448, 9.36, 19.75], [6.208, 2.395, 23.512], [2.688, 5.841, 19.865], [5.087, 6.099, 19.278], [10.315, 5.91, 19.221], [5.062, 0.644, 23.084], [10.314, 4.144, 23.089], [1.432, 2.288, 18.291], [2.656, 2.369, 19.89], [1.284, 7.644, 21.697], [6.535, 7.646, 21.7], [3.914, 4.183, 19.322], [5.062, 4.145, 23.084], [6.209, 5.894, 23.512], [5.109, 9.156, 19.037], [7.353, 0.959, 14.588], [10.075, 8.151, 17.487], [7.649, 2.396, 21.99], [3.767, 2.393, 23.454], [3.769, 5.896, 23.455], [0.962, 5.894, 23.51], [10.314, 7.644, 23.089], [9.482, 1.885, 14.751], [6.739, 9.625, 17.88], [3.811, 7.641, 21.499], [2.712, 0.704, 17.847], [10.496, 2.4, 19.767], [9.059, 4.143, 21.507], [7.649, 5.896, 21.992], [6.209, 9.397, 23.511], [4.055, 0.579, 19.338], [7.134, 2.337, 16.079], [10.456, 3.538, 17.5], [4.048, 10.002, 15.262], [2.708, 3.816, 17.757], [1.329, 9.402, 18.105], [8.439, 9.994, 13.579], [3.368, 8.576, 13.393], [10.644, 0.721, 17.764], [6.841, 9.986, 15.812], [0.352, 10.368, 14.878], [1.321, 5.93, 16.87], [8.8, 7.524, 15.485], [9.758, 3.588, 13.29], [4.907, 6.716, 14.92], [4.123, 2.987, 15.681]]}, "run_times": ["melt and quench of 2 cells with the learned potential PET-MAD, 64 runs (158 atoms): 1,978 to 5,809 s each on 4 vCPUs (AMD EPYC, Intel Xeon).", "r²SCAN relaxation, 126 runs (158 atoms): 113 to 1,008 s each on 16 vCPUs (AMD EPYC, Intel Xeon).", "HSE06 single point, 3 runs (158 atoms): 393 to 486 s each on 16 vCPUs (AMD EPYC)."]}